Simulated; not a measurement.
{"formula": "ErAu", "space_group": "Cmcm", "property": "relaxed structure and formation energy", "method": {"name": "r²SCAN", "program": "our DFT code", "known_error": "On compounds of trivalent lanthanides with 4f in the core in our tests, it missed measured volumes by 1.5% and five formation enthalpies by 0.1 eV per atom on average. Its competing phases and elements may have used one too. Put on one zero, their energies agreed within 0.13 meV per atom in nine of ten, but about one magnetic run in fifty ended in another state."}, "notes": ["A learned potential took the relaxation's first steps, and DFT finished it. No distortion of lower symmetry was looked for, except any that an order of spins or orbitals brings, so the crystal may be unstable against one.", "The values with spin–orbit coupling rest on a further run, with no atom moved. All the others leave it out. The coupling's change in the states at the Fermi level is from a coarse mesh of k-points, which in our tests left it up to 0.06 per eV per atom off.", "The hull is built from a list of measured and predicted phases of these elements, in the same method. Most of those were relaxed by a learned potential and then loosely by DFT, which in a few left the potential's cell as it was.", "The states at the Fermi level are averaged over about 0.1 eV.", "Er is calculated as trivalent, with its 4f electrons held in the core, so their moment and levels are left out. Its PAW file is pslibrary's, regenerated with an added f projector that was set by agreement with VASP.", "Its values with spin–orbit coupling are our DFT code's without it, plus the changes that VASP finds in r²SCAN, since our DFT code can't add it with our PAW files that hold 4f electrons in the core."], "values": {"formation_energy_eV_per_atom": -0.989, "energy_above_hull_meV_per_atom": 0, "band_gap_eV": 0.0, "states_at_fermi_level_per_eV_per_atom": 0.65, "unenhanced_sommerfeld_coefficient_mJ_per_K2_per_mol_of_atoms": 1.54, "density_g_per_cm3": 13.25, "volume_Å3_per_atom": 22.83, "magnetic_order_without_4f_moments": "none", "formation_energy_with_spin_orbit_eV_per_atom": -0.998, "band_gap_with_spin_orbit_eV": 0.0, "states_at_fermi_level_with_spin_orbit_per_eV_per_atom": 0.64, "dimensions_of_bonding": 3, "is_polar": false, "nearest_neighbours_Å": {"Er–Au": 2.95}, "neighbours": {"Er": "7 Au (1 at 2.95, 4 at 2.99 and 2 at 3.07 Å) and 8 Er (2 at 3.67, 2 at 3.78 and 4 at 3.80 Å)", "Au": "7 Er (1 at 2.95, 4 at 2.99 and 2 at 3.07 Å) and 2 Au at 3.00 Å"}, "lowest_mixture_of_other_formulas": [{"formula": "Er3Au4", "space_group": "R-3", "share_of_atoms": 0.7, "formation_energy_eV_per_atom": -0.961, "structure_is_by_analogy": true}, {"formula": "Er2Au", "space_group": "Pnma", "share_of_atoms": 0.3, "formation_energy_eV_per_atom": -0.74, "structure_is_from": "the Materials Project"}], "energy_above_that_mixture_meV_per_atom": -94}, "measured": ["Measured: volume 22.59 Å³/atom (diffraction)."], "structure": {"cell": {"a": 3.675, "b": 10.817, "c": 4.595}, "sites": [["Er", "4c", 0, 0.1386, 0.25], ["Au", "4c", 0, 0.4111, 0.25]], "relaxed_in": "r²SCAN", "before_relaxation": {"source": "a calculated one from the Materials Project", "space_group": "Cmcm", "cell": {"a": 3.681, "b": 10.795, "c": 4.604}, "sites": [["Er", "4c", 0, 0.1389, 0.25], ["Au", "4c", 0, 0.4113, 0.25]]}}, "notes_on_the_results": {"notes": ["The formation energy is relative to hcp Er (with weak ferromagnetic 5d moments in r²SCAN; another order or stacking of that metal may lie slightly lower) and fcc Au.", "Only estimates put some other structures of this formula higher, so one may still be lower. They rest partly on a stored DFT result in VASP's r²SCAN, shifted by a fit to the scale of our DFT code's r²SCAN, and partly on a structure that a learned potential relaxed, and DFT didn't. The nearest are in space groups Pnma and Pm-3m, and are estimated to lie about 15 and 25 meV per atom higher.", "The relaxed crystal is itself among the listed phases, one from the Materials Project, and the Materials Project or the COD lists a sample in its space group.", "Formation energies here have false steps from one lanthanide to the next. The energy above the hull mostly cancels these steps. These calculations overstate the lanthanides' contraction. In our r²SCAN tests against measured cells, insulators' volumes were typically 2% too large with Pr or Nd and 1 to 2% too small with Dy to Tm, against 0.5% too large with Y, La or Lu.", "No lower state came from starting with parallel or opposed spins.", "In r²SCAN the crystal came out without moments, but a metal with much Er can have a lower state with weak 5d moments, as the element has. Its formation energy, and any height above the hull, would then be slightly too high."]}, "run_times": {"relaxation_and_ground_state": ["The learned potential PET-OMat, first guess at the structure, which DFT may not use (4 atoms): 7 s on 4 vCPUs (Intel Xeon).", "Our DFT code, r²SCAN single point, 11 runs: from 4 s (4 atoms, 120 k-points, spin-polarised) to 21 s (8 atoms, 192 k-points, spin-polarised, light settings) on 4 vCPUs (AMD EPYC), summing to 2.2 min.", "Our DFT code, r²SCAN relaxation (4 atoms, 420 k-points, 5 steps): 7 s on 4 vCPUs (AMD EPYC).", "Our DFT code, r²SCAN relaxation (4 atoms, 2,160 k-points, 7 steps): 13 s on 16 vCPUs (AMD EPYC).", "Our DFT code, r²SCAN single point with band energies (4 atoms, 480 k-points, bands at 369 k-points): 14 s on 4 vCPUs (AMD EPYC)."]}}